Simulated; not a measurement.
{"formula": "Sc3MgN", "space_group": "Cm", "property": "relaxed structure and formation energy", "method": {"name": "r²SCAN", "program": "dft", "known_error": "On compounds other than oxides and halides in our tests, it missed measured formation enthalpies by 0.06 eV per atom and volumes by 1.6% on average. Its competing phases and elements may have used any of our builds. Put on one zero, their energies agreed within 0.13 meV per atom in nine of ten, but about one magnetic run in fifty ended in another state."}, "notes": ["DFT took every step of the relaxation. No distortion of lower symmetry was looked for, except any that an order of spins or orbitals brings, so the crystal may be unstable against one.", "The hull is built from a list of measured and predicted phases of these elements, in the same method. Most of those were relaxed by a learned potential and then loosely by DFT, which in a few left the potential's cell as it was.", "In our tests the cohesive energies of 22 transition metals missed by 0.4 eV per atom on average, and a compound carries its elements' errors in proportion.", "The states at the Fermi level are averaged over about 0.1 eV.", "A label such as Sc1 counts that element's sites, in the structure's order.", "The formation energy is relative to hcp Sc (ferromagnetic in r²SCAN, unlike the real metal; the moments lower that metal by about 40 meV per Sc atom), hcp Mg and N₂ molecules."], "caution": "Some of these results are doubtful; see the notes after them.", "values": {"formation_energy_eV_per_atom": -0.839, "energy_above_hull_meV_per_atom": 62, "cohesive_energy_eV_per_atom": 4.56, "band_gap_eV": 0.0, "states_at_fermi_level_per_eV_per_atom": 0.67, "unenhanced_sommerfeld_coefficient_mJ_per_K2_per_mol_of_atoms": 1.58, "density_g_per_cm3": 3.02, "volume_Å3_per_atom": 19.04, "magnetic_order": "ferrimagnetic", "kind_of_order_is_decided_in_this_method": false, "net_moment_μB_per_formula_unit": 0.7, "dimensions_of_bonding": 3, "is_polar": true, "nearest_neighbours_Å": {"Sc–N": 2.2, "Sc–Mg": 3.19}, "neighbours": {"Sc1": "3 N (1 at 2.23 and 2 at 2.25 Å), 11 Sc at 3.06 to 3.31 Å and 1 Mg at 3.37 Å", "Sc2": "3 N at 2.20 Å, 10 Sc at 3.07 to 3.37 Å and 2 Mg at 3.31 Å", "Sc3 and Sc4": "6 Mg at 3.19 to 3.25 Å and 6 Sc at 3.19 to 3.40 Å", "Sc5": "3 N (2 at 2.24 and 1 at 2.27 Å), 10 Sc at 3.07 to 3.40 Å and 2 Mg at 3.23 Å", "Sc6": "3 N at 2.21 Å, 11 Sc at 3.06 to 3.37 Å and 1 Mg at 3.28 Å", "Mg1 and Mg2": "9 Sc at 3.19 to 3.37 Å and 3 Mg at 3.22 to 3.34 Å", "N1 and N2": "6 Sc at 2.20 to 2.27 Å [NSc₆ octahedron, angles 87 to 95°]"}, "lowest_mixture_of_other_formulas": [{"formula": "Sc4Mg3", "space_group": "I4/mmm", "share_of_atoms": 0.467, "formation_energy_eV_per_atom": -0.036, "structure_is_from": "Alexandria"}, {"formula": "Sc6N5", "space_group": "C2/m", "share_of_atoms": 0.44, "formation_energy_eV_per_atom": -2.002, "structure_is_from": "Alexandria"}, {"formula": "Sc", "share_of_atoms": 0.093}], "energy_above_that_mixture_meV_per_atom": 59}, "structure": {"cell": {"a": 21.278, "b": 3.22, "c": 5.574, "beta": 94.37}, "sites": [["Sc", "2a", 0, 0, 0], ["Sc", "2a", 0.1145, 0, 0.6966], ["Sc", "2a", 0.2475, 0, 0.403], ["Sc", "2a", 0.3687, 0, 0.0987], ["Sc", "2a", 0.4984, 0, 0.4958], ["Sc", "2a", 0.6146, 0, 0.2009], ["Mg", "2a", 0.7428, 0, 0.9084], ["Mg", "2a", 0.8722, 0, 0.6037], ["N", "2a", 0.0579, 0, 0.3502], ["N", "2a", 0.5595, 0, 0.8482]], "relaxed_in": "r²SCAN", "before_relaxation": {"source": "a calculated one from the Alexandria database", "space_group": "Cm", "cell": {"a": 21.262, "b": 3.227, "c": 5.598, "beta": 94.45}, "sites": [["Sc", "2a", 0, 0, 0], ["Sc", "2a", 0.1145, 0, 0.6948], ["Sc", "2a", 0.248, 0, 0.4014], ["Sc", "2a", 0.3685, 0, 0.1013], ["Sc", "2a", 0.4982, 0, 0.4914], ["Sc", "2a", 0.6146, 0, 0.1991], ["Mg", "2a", 0.7426, 0, 0.9078], ["Mg", "2a", 0.8714, 0, 0.6035], ["N", "2a", 0.0578, 0, 0.3496], ["N", "2a", 0.5589, 0, 0.844]]}}, "notes_on_the_results": {"notes": ["Through their 3 N, Sc1, Sc2, Sc5 and Sc6 each share edges with 3 Sc, and corners with 9 Sc (Sc–N–Sc 91 to 180°). That count leaves out Mg.", "The crystal lies 62 meV per atom above another structure of this formula, one from Alexandria in space group Pm-3m. That structure has a formation energy of −0.901 eV per atom and 18.4 Å³ per atom, and is listed with 5 atoms in its primitive cell. On its own mesh of k-points, that structure's gap is zero in r²SCAN.", "The magnetic order is undecided, since the lowest states are too close to rank with confidence. DFT often gives a metal weak moments that the real one lacks, so this one's may not be real."]}, "run_times": {"relaxation_and_ground_state": ["The learned potential PET-MAD, first guess at the structure, which DFT may not use (10 atoms): 15 s on 4 vCPUs (AMD EPYC).", "r²SCAN single point, 4 runs (10 atoms): from 16 s (192 k-points, light settings) to 37 s (60 k-points, spin-polarised) on 4 vCPUs (AMD EPYC), summing to 1.8 min.", "r²SCAN single point, 36 runs (spin-polarised): from 17 s (10 atoms, 192 k-points, light settings) to 19 min (40 atoms, 84 k-points, light settings) on 16 vCPUs, summing to 86 min.", "r²SCAN relaxation, 9 runs (spin-polarised): from 35 s (10 atoms, 192 k-points, 3 steps) to 4.6 min (40 atoms, 80 k-points, 5 steps) on 16 vCPUs (AMD EPYC), summing to 17 min.", "r²SCAN single point with band energies (20 atoms, 256 k-points, bands at 304 k-points, spin-polarised): 5.8 min on 16 vCPUs (AMD EPYC).", "Together these used 29 vCPU-hours."]}}